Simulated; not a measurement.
{"formula": "Li3Cr3SiO8", "space_group": "R-3m", "property": "altermagnetism and spin splitting", "method": {"name": "r²SCAN+U (U = 1 eV on Cr)", "program": "dft", "known_error": "Its classing of a given order agreed with a second analysis for all 137 antiferromagnets in our tests, so it is as sure as the calculated order and structure."}, "notes": ["These values belong to the calculated collinear order, which may well not be the real one, and another order would have others.", "The remaining notes are on the crystal's structure and ground state.", "In our tests on oxides, the gap in r²SCAN with a U missed measured ones by 0.5 eV on average, and was about as often too wide as too narrow.", "r²SCAN+U can choose the wrong magnetic order, or give one to a crystal that really has none."], "caution": "The crystal's structure or ground state is in some doubt; see the notes after the results.", "structure": {"cell": {"a": 5.722, "c": 14.411}, "sites": [["Li", "9d", 0.5, 0, 0.5], ["Cr", "9e", 0.5, 0, 0], ["Si", "3a", 0, 0, 0], ["O", "6c", 0, 0, 0.2577], ["O", "18h", 0.1509, 0.8491, 0.0692]], "relaxed_in": "r²SCAN+U (U = 1 eV on Cr)", "starting_structure": "a calculated one from the Alexandria database"}, "values": {"is_altermagnet": false, "largest_spin_moment_within_a_sphere_μB": 2.42}, "ground_state": {"method": "r²SCAN+U", "program": "dft", "energy_above_hull_meV_per_atom": 31, "magnetic_order": "antiferromagnetic", "kind_of_order_is_decided_in_this_method": false}, "notes_on_the_results": {"notes": ["In the calculated order, spins are opposed in 2/3 of the Cr–Cr pairs at 2.86 Å. The real crystal's pattern can be another.", "It isn't an altermagnet, since a translation takes one spin's atoms to the other's, which makes the two spins' bands the same at every k-point. None of the orders that were searched is one.", "The remaining notes are on the crystal's structure and ground state.", "The magnetic order is undecided, since the lowest states are too close to rank with confidence.", "A non-collinear magnetic order, of which none was calculated, is likely to be lower.", "In its magnetic order, a distortion shifts atoms by up to 0.02 Å, which is averaged out in the structure that is given."]}}